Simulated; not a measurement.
{"formula": "LaYCo2O6", "space_group": "Pmc2_1", "property": "Bader charges", "method": {"name": "r²SCAN+U (U = 2.3 eV on Co), with Bader's analysis of the density", "program": "our DFT code", "known_error": "In our tests on over 100 crystals, our DFT code's and VASP's mean charges of an element differed by 0.01 e in the median, and by about 0.3 e at most, in perchlorates, where our DFT code's match a calculation with all the electrons."}, "notes": ["A Bader charge is not an oxidation state: in a salt it's usually smaller, and in an alloy it also counts how the atoms share the space.", "Our own script averages the atoms' charges, and gives any maximum of the density on a bond between two like atoms of a non-metal or metalloid to those atoms.", "The remaining notes are on the crystal's structure and ground state.", "In a compound of low-spin Fe, Co or Ni without moments, the gap in r²SCAN+U can be too wide as well as too narrow."], "values": {"mean_charges_e": {"La": 2.15, "Y": 2.25, "Co": 1.5, "O": -1.23}, "mean_basin_volumes_Å3": {"La": 16.4, "Y": 11.8, "Co": 7.2, "O": 10.7}}, "structure": {"cell": {"a": 7.542, "b": 5.286, "c": 5.366}, "sites": [["La", "2a", 0, 0.2429, 0], ["Y", "2b", 0.5, 0.2622, 0.0927], ["Co", "4c", 0.2578, 0.2476, 0.5378], ["O", "2a", 0, 0.3101, 0.5401], ["O", "2b", 0.5, 0.1598, 0.5126], ["O", "4c", 0.2227, 0.0449, 0.2428], ["O", "4c", 0.3026, 0.4593, 0.8261]], "relaxed_in": "r²SCAN+U (U = 2.3 eV on Co)", "starting_structure": "a guess, made by putting other elements into another crystal's structure, and relaxing or resizing it with learned potentials"}, "ground_state": {"method": "r²SCAN+U", "program": "our DFT code", "energy_above_hull_meV_per_atom": 27, "magnetic_order": "none"}, "notes_on_the_results": {"notes": ["The remaining notes are on the crystal's structure and ground state.", "Another structure of this formula, one built by analogy with a form of LaNdCo₂O₆, in space group Pmc2_1, which starts out like the crystal and relaxes to a lower minimum, lies 8 meV per atom below the crystal."]}, "run_times": {"this_property": ["Our DFT code, r²SCAN+U single point with Bader charges (20 atoms, 200 k-points): 55 s on 4 vCPUs (AMD EPYC)."]}}